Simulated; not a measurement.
{"step": "SiClI3* → SiI3* + Cl*", "face": "C54-TiSi₂(131)", "about": "Part of a network of reactions for the thermal atomic layer deposition of TiSi2 on itself. The slab was cut from the crystal at rev-vdW-DF2's lattice (a = 4.805, b = 8.267, c = 8.541 Å), and is 7.5 Å thick, with its lowest 50% of atoms held and Si and Ti outermost. In rev-vdW-DF2 its surface energy is 10% above that of the lowest face that was tried, (111), at chemical potentials midway between those of the film's equilibria with its two neighbouring solids. In rev-vdW-DF2's tests of this slab with Cl, CO and an adatom, a finer k-mesh than the energies' moved an energy of adsorption by up to 0.01 eV (0.8%), a wider cell (where the site was the same) by 0.008 eV (0.5%), and more held layers by 0.01 eV (0.7%), where the percentages are of those energies' mean size. By rev-vdW-DF2's static energies this ending would take up more Si even at the film's Si-poor limit, so a lone fragment here binds to a face that would probably be partly covered. The film is taken to be this form of the crystal, though it may grow in another, or be amorphous.", "method": "Plane-wave PAW DFT in our DFT code. rev-vdW-DF2 made the structures and vibrations, from starts that learned potentials proposed, and r²SCAN+rVV10, optB88-vdW and RPBE are single points on those structures. optB88-vdW is close kin to rev-vdW-DF2, so their agreement shows little, and RPBE has no dispersion, so it binds large fragments too weakly. A star marks what is adsorbed. Each fragment is alone in its cell on a clean face, where a film that grows is crowded and rough. Energies are electronic, with no zero-point energy unless they say so. The slab is Ti24Si48, with its lowest 36 atoms held, in a cell of 1.11 nm² by 25 Å, with a dipole correction. Its k-mesh is 2×2 shifted for structures and 3×3 shifted for energies, which are extrapolated from a Gaussian smearing of 0.2 eV. Each energy had a search for lower electronic states. rev-vdW-DF2's also tested for a magnet, and the other methods have spin only where it found one. Wavenumbers are with the slab held still, so by the reduced mass the stretch of a bond to one of its atoms is too low, by up to about half where that atom is much the lighter. Reactants and products are each at their lowest found, and apart, from runs that aren't among those timed here. For a metal complex that any cycle doses, a whole silane, H2, O2, O3 and N2O, that is only among the forms in which it lands from the gas. Free molecules and solids were relaxed in rev-vdW-DF2 too, in cells and meshes of their own, and each method has one cutoff for them and the slab. Atoms count as bonded within 1.22 times the sum of their covalent radii plus 0.1 Å, and hollows of different stacking aren't told apart.", "search": "The learned potential PET-MAD began 18 scans and 40 guesses with the bonds half made, and refined the lowest, which it also tried at 24 other places. Another learned potential climbed from 32 copies of the lowest tops. DFT tried 2 of the lowest paths, and a lower one may exist. Moves between sites and conformers are taken to be faster than the step. One calculator jumped between all these structures, which is the likely cause of any warning on its trajectory's energy.", "known_errors": ["Against 15 barriers of small molecules on Ru, Rh, Ir and NiAl, derived from measurements (three are those of functionals that match molecular beams, one of them RPBE), the mean absolute error was 0.41 eV (46% of the mean size) in rev-vdW-DF2, 0.50 (55%) in r²SCAN+rVV10, 0.35 (39%) in optB88-vdW and 0.16 (18%) in RPBE. On average rev-vdW-DF2 put the 7 from the gas 0.56 eV (77%) too low, the 5 splittings on the surface 0.29 eV (31%) too low and the 3 recombinations 0.28 eV (22%) too high. In rev-vdW-DF2, 29 differences between them of over 0.2 eV (0.87 on average) were 58% off, and 86% had the right sign. So rev-vdW-DF2 missed our pass mark (0.2 eV and 25%, with differences under 50% off and 85% right in sign). RPBE met it. Trends between faces are barely tested. No measured case had a halogen, a precursor or a large ligand, or was on Mo or a silicide.", "A random 162 steps were searched again on PET-MAD alone, about three times as hard and from another seed. In rev-vdW-DF2 its top was over 0.1 eV lower (about 14% of a typical barrier) in 24, and that much higher in 11. Only 10 of the lower ones were converged saddles that lead to the products, and those were at most 0.5 eV lower.", "As a test of the program alone, VASP made r²SCAN+rVV10 single points on the same structures for 1099 steps of smaller fragments without spin. Its barriers differed from our DFT code's by a mean 0.004 eV (0.6% of their mean size), and by at most 0.03."], "outcome": "On the lowest proposed path DFT couldn't converge this step's saddle, so the barrier is only an estimate, which may be too high or too low. The top is no stationary point: DFT relaxed it with its reacting coordinates held where PET-MAD's path was highest, and with springs on any other bond within the adsorbate that was about to part. ", "in_rev-vdW-DF2": {"apart": {"Cl*": "Cl to 1 Ti", "SiI3*": "I to 1 Ti (×2); Si to 1 Si and 2 Ti"}, "at_the_top": {"bonds_to_the_slab_Å": {"Cl1–Si(s)": [2.45], "Cl1–Ti(s)": [2.67], "Si2–Ti(s)": [2.66], "I3–Ti(s)": [2.74], "I4–Ti(s)": [2.9, 2.92]}, "own_bonds_Å": {"Cl1–Si2": 2.65, "Si2–I3": 2.79, "Si2–I4": 3.0, "Si2–I5": 2.53}, "bader_charge_e": -1.22, "bader_charges_e": {"Cl1": -0.63, "Si2": 0.64, "I3": -0.41, "I4": -0.43, "I5": -0.39}, "work_function_eV": {"clean": 4.38, "with_it": 4.79}, "d_band_centre_of_the_bonded_atoms_when_clean_eV": 1.09, "largest_move_of_a_slab_atom_Å": 0.36, "wavenumbers_cm-1": "57i 23 35 41 44 66 75 92 103 111 121 126 180 204 316", "structure_Å": "Cl1 0.00 0.00 1.79; Si2 -2.28 1.28 2.20; I3 -0.63 3.49 2.66; I4 -3.40 -1.50 2.13; I5 -2.77 1.13 4.68; Ti(s) 0.99 0.76 -0.57; Si(s) -1.20 -0.50 -0.28; Ti(s) -3.59 0.49 0.03; Ti(s) 0.04 3.76 0.01; Ti(s) -2.73 -2.47 -0.54"}}, "notes": ["SiClI3* has no energy, as it relaxed to SiCl* + 3 I*."], "doubts": ["Some of these results are doubtful; see the notes after them."], "notes_on_the_results": {"doubts": ["On PET-MAD the molecule broke as it landed in 94 of 112 tries, so it probably also has a faster way to split than this one."]}, "run_times": ["a search for a fragment's poses with the learned potential PET-MAD (77 atoms): 1,031 s on 16 vCPUs (AMD EPYC).", "a search for a step's saddles with the learned potential PET-MAD (77 atoms): 1,966 s on 16 vCPUs (Intel Xeon).", "rev-vdW-DF2 search for a saddle and its ends in our DFT code, with the learned potential PET-MAD choosing the steps (77 atoms): 1,737 s on 16 vCPUs (Intel Xeon).", "rev-vdW-DF2 relaxation of a slab in our DFT code (72 atoms): 31 s on 16 vCPUs (AMD EPYC).", "rev-vdW-DF2 single point on a slab in our DFT code, with a search for lower electronic states, 3 runs (72 to 77 atoms): 14 to 344 s each on 16 vCPUs (AMD EPYC).", "r²SCAN+rVV10 single point on a slab in our DFT code, with a search for lower electronic states, 2 runs (72 to 77 atoms): 78 to 104 s each on 16 vCPUs (AMD EPYC).", "optB88-vdW single point on a slab in our DFT code, with a search for lower electronic states, 2 runs (72 to 77 atoms): 27 to 31 s each on 16 vCPUs (AMD EPYC).", "RPBE single point on a slab in our DFT code, with a search for lower electronic states, 2 runs (72 to 77 atoms): 40 to 59 s each on 16 vCPUs (Intel Xeon).", "searches for saddles and their ends with a learned potential, and not DFT (77 atoms): 7 s on one shared H100.", "rev-vdW-DF2 force constants of an adsorbate by finite differences in our DFT code (77 atoms): 396 s on 16 vCPUs (Intel Xeon)."]}